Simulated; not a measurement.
{"formula": "Sr3Si4", "space_group": "P4_2/mnm", "property": "orbital make-up of the electronic states", "method": {"name": "r²SCAN, with Löwdin's projections of the states", "program": "our DFT code", "known_error": "In our tests on 61 crystals, our DFT code and VASP agreed within 0.05 eV on a centre and 1 point on a share nine times in ten, but another choice of orbitals often changes a share by 10 to 60% of itself, and typically moves a centre by 0.1 eV, or by 0.3 for an early metal's d and 0.7 for a metal's p."}, "notes": ["Our DFT code projects the states on free atoms' orbitals, made orthogonal by Löwdin's method, and our own script averages over energy, so counts and shares are approximate.", "A shell's centre is the mean energy of the middle 80% of its filled states, over all its element's atoms, and its marks are the means around their 10% and 90% points. Its count includes its share of the bonds, so a formally empty shell has one too.", "Energies are from the valence-band top, and states are counted down to −17 eV. A shell may have gaps between its marks, so its centre is a mean and needn't be a level. Weight in a distant band can pull a mark far out, and the centre too.", "The shares of the highest filled and the lowest empty state are means over any states that are degenerate with them. Those within 0.3 eV can differ, since a flatter band nearby can outweigh that state.", "The rest of the states lies in shells that aren't named, such as most elements' outer s, or in no orbital, as between the atoms. Most metals' empty p shells aren't projected on, so their neighbours' counts and shares take in part of that weight.", "The empty d shell of Sr is projected on for the shares, and not for the counts.", "The d shell of Sr is wide enough to take in part of the neighbours' states, so its weight in the filled states can be too high."], "caution": "The crystal's structure or ground state is in some doubt; see the notes after the results.", "structure": {"cell": {"a": 8.186, "c": 11.334}, "sites": [["Sr", "4d", 0, 0.5, 0.25], ["Sr", "4e", 0, 0, 0.1692], ["Sr", "4f", 0.3356, 0.3356, 0], ["Si", "8i", 0.092, 0.7001, 0], ["Si", "8j", 0.1999, 0.1999, 0.3494]], "relaxed_in": "r²SCAN", "starting_structure": "a guess, made by putting other elements into another crystal's structure, and relaxing or resizing it with learned potentials"}, "values": {"filled_shells": {"Si 3p": {"electrons_per_atom": 3.4, "centre_eV": -2.5, "lower_mark_eV": -7.0, "upper_mark_eV": -0.4}}, "shares_within_0.3_eV_of_the_valence_band_top_percent": {"Si 3p": 62, "Sr 4d": 32, "the rest": 6}, "shares_within_0.3_eV_of_the_conduction_band_bottom_percent": {"Si 3p": 50, "Sr 4d": 43, "the rest": 7}, "shares_of_the_highest_filled_state_percent": {"Si 3p": 62, "Sr 4d": 34, "the rest": 4}, "shares_of_the_lowest_empty_state_percent": {"Si 3p": 49, "Sr 4d": 46, "the rest": 4}}, "ground_state": {"method": "r²SCAN", "program": "our DFT code", "energy_above_hull_meV_per_atom": 20, "magnetic_order": "none"}, "notes_on_the_results": {"notes": ["The remaining notes are on the crystal's structure and ground state.", "Another structure of this formula, one from Alexandria in space group Immm, lies 6 meV per atom below the crystal.", "In r²SCAN, a gap as narrow as this crystal's is often half the real one, or less."]}, "run_times": {"this_property": ["Our DFT code, r²SCAN single point with density of states, 2 runs (28 atoms, 48 k-points, 245-point k-mesh for the density of states): 27 to 67 s each on 16 vCPUs.", "Of these, the runs added for the analysis of the shells (methods run: r²SCAN) used 18 vCPU-minutes.", "Of these, the runs added for the analysis of the band edges (methods run: r²SCAN) used 7.2 vCPU-minutes.", "A calculation may also rest on runs that weren't added for it."]}}